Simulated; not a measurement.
{"formula": "Ba2SrSeO6", "space_group": "Fm-3m", "property": "point defect", "of": {"defect": "V on Sr's site"}, "method": {"name": "r²SCAN supercell at one k-point, searched from several starting structures in PBEsol, relaxed in VASP, given its energies by single points in our DFT code, corrected for its size, and set against HSE06's band edges", "program": "VASP 6.6.1 for the supercells' structures, with our DFT code for their energies, our DFT code for the band edges and the permittivity, and pydefect 0.10.1 for the correction", "known_error": "Twenty-nine levels of Ti to Cu, nearly all in tetrahedral semiconductors, were 0.2 eV from measured ones on average, but both in gaps of over 3.5 eV were 0.8 too high; formation energies were 0.5 eV off for Schottky and Frenkel pairs, nearly all in halides, and a like calculation of neutral oxygen vacancies was 0.8 eV off. All those tests but the oxygen vacancies' had VASP's energies for the supercells, and not our DFT code's. The cells weren't relaxed again in our DFT code, which would usually change the energies only slightly. A capture's relaxation and emission peak are more sensitive to that."}, "notes": ["The remaining notes are on the crystal's structure and ground state.", "The gap in r²SCAN is typically 20 to 30% too narrow, by our tests."], "caution": "Some of these results are doubtful; see the notes after them.", "structure": {"cell": {"a": 8.379}, "sites": [["Ba", "8c", 0.25, 0.25, 0.25], ["Sr", "4a", 0, 0, 0], ["Se", "4b", 0.5, 0.5, 0.5], ["O", "24e", 0.2838, 0, 0]], "relaxed_in": "r²SCAN", "starting_structure": "a calculated one from the Materials Project"}, "values": {"host_band_gap_eV": 4.57, "stable_charges": [3, 1, -1, -3], "further_charges_may_be_stable": true, "transition_levels": [{"charges": "+3/+1", "above_valence_band_eV": null, "below_conduction_band_eV": null}, {"charges": "+1/-1", "above_valence_band_eV": 3.05, "below_conduction_band_eV": 1.51}, {"charges": "-1/-3", "above_valence_band_eV": null, "below_conduction_band_eV": null}], "formation_energy_with_fermi_level_at_valence_band_top_eV": {"+3": null, "+2": -0.54, "+1": 2.17, "0": 5.25, "-1": 8.28, "-2": 11.36, "-3": null}, "formation_energy_with_fermi_level_in_mid_gap_eV": null, "growth_for_these_energies": {"favours_the_defect": "most", "chemical_potentials_from_elements_at_0_K_eV": {"V": -9.0, "Sr": -4.85}, "in_equilibrium_with": ["solid SrO from the Materials Project", "solid BaSeO₃ from the Materials Project", "solid Ba₃V₂O₈ from the Materials Project"]}}, "ground_state": {"method": "r²SCAN", "program": "our DFT code", "energy_above_hull_meV_per_atom": 0, "magnetic_order": "none"}, "notes_on_the_results": {"notes": ["Charges from +3 to −3 were calculated, in a supercell of 60 atoms whose images lie 10.3 Å apart. There, at one mean-value k-point, away from Γ, VASP relaxed 40 defect structures with PBEsol, and then, with r²SCAN, the best at each charge that the defect held. A relaxation stops, often at its first step in the second functional, once it is predicted to gain under 4 meV more in the first or 8 meV in the second, and that gain is counted. One that runs out of steps may have up to 50 meV left. The size correction (after Kumagai and Oba) uses a static permittivity of 16.8.", "Aligned by the mean electrostatic potential, HSE06's valence-band top lies 0.82 eV below r²SCAN's, and its conduction-band bottom 0.38 eV above r²SCAN's, whose gap is 3.37 eV with the supercell's settings. Unless it is said below, a deep level stays put while those edges move, so its depth changes by that edge's shift.", "The formation energies and levels are from single points in our DFT code with r²SCAN, at the same k-point, on the structures that VASP relaxed: the perfect cell's and the defect's at charges of +3, +2, +1, 0, −1, −2 and −3. The elements' energies are our DFT code's too, as the chemical potentials are. The structures, the spins, the orbitals that decide which states count and the relaxation that follows a capture are VASP's. So are r²SCAN's own gap and band edges above, and the energy by which the perfect crystal traps a carrier, which therefore compares only roughly with the energies here.", "The level (+1/−1) takes more than one electron at once, but there the charge 0 lies 0.02 eV higher, so near that a negative U isn't shown. A charge between −1 and −3 may be stable too.", "At a charge of +3, it has 4 O at 1.73 Å, where Sr had 6 O at 2.38 Å (of which 2 O are now 2.74 Å away), and lies 0.4 Å off the site, and 2 O atoms have moved 0.8 Å towards the defect's site. At a charge of +1, it has 4 O at 1.72 Å, where Sr had 6 O at 2.38 Å (of which 2 O are now 2.70 to 2.74 Å away), and lies 0.4 Å off the site, and 2 O atoms have moved 0.7 to 0.9 Å towards the defect's site. At a charge of −1, it has 5 O at 1.70 to 2.54 Å, where Sr had 6 O at 2.38 Å (of which 1 O is now 2.74 Å away), and lies 0.4 Å off the site, and 2 O atoms have moved 0.7 to 0.9 Å towards the defect's site. At a charge of −3, it has 5 O at 1.70 to 2.57 Å, where Sr had 6 O at 2.38 Å (of which 1 O is now 2.92 Å away), and lies 0.5 Å off the site, and 3 O atoms have moved 0.8 to 0.9 Å towards the defect's site.", "Where V has a partly filled d or f shell, its levels are less sure, since r²SCAN misplaces such a shell. The spin isn't settled, since with two unpaired electrons the charge of −1 lies only about 0.13 eV higher than with none.", "O₂ is taken as no richer than at 1000 K and 1 bar, and all else is at 0 K. With the Fermi level near enough to the valence-band top its energy is below zero, so it would form until it had pushed the Fermi level back.", "By this method, the last two electrons at a charge of −3 leave the spin as it was, and this V's bonds about as long. So they may be a pair that the perfect crystal would trap too, which wasn't calculated, and that charge may not be the defect's own. Only the nearest neighbours are listed, so longer bonds may be left out. HSE06 often makes so wide a gap too narrow, by a few tenths of an eV or, in the widest, by over 2 eV, so levels may lie further from one edge or both than is given, and one just inside the true gap may be missed. The edges' error also passes into the formation energies of charged states, and of those with a shallow or localised carrier.", "At one or more charges, the potentials at the distant atoms, on which the correction for the supercell's size is aligned, disagree among themselves. So that correction is unusually uncertain there, and the values that it's likeliest to spoil aren't given."]}, "run_times": {"this_property": ["Our DFT code, r²SCAN single point, 9 runs: from 4 s (10 atoms, 4×4×4 k-mesh) to 67 s (60 atoms, 1 k-point, spin-polarised, charged cell) on 4 vCPUs, summing to 5.8 min.", "Our DFT code, HSE06 single point with band energies (10 atoms, 4×4×4 k-mesh, bands at 1 k-point): 20 s on 16 vCPUs (Intel Xeon).", "Our DFT code, r²SCAN single point with band energies (10 atoms, 5×5×5 k-mesh, bands at 4 k-points): 9 s on 4 vCPUs (Intel Xeon).", "Our DFT code, r²SCAN DFPT Γ-point phonons, permittivity and Born charges with their ground state (10 atoms, 4×4×4 k-mesh, further k-points of its own for the field's response): 54 s on 4 vCPUs (Intel Xeon Platinum 8488C).", "pydefect, finite-size charge corrections, 48 runs: 1 to 4 s each on 4 vCPUs, summing to 1.9 min.", "Its runs, timed or not, include those on the perfect crystal, and any on an element, but not those behind its hull of competing phases."]}}